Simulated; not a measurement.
{"formula": "CaYCu2Ge2", "space_group": "P-3m1", "property": "relaxed structure and formation energy", "method": {"name": "r²SCAN", "program": "dft", "known_error": "On alloys and other crystals with few anions or none in our tests, it missed measured formation enthalpies by 0.05 eV per atom and volumes by 1.5% on average. Its competing phases and elements may have used any of our builds. Put on one zero, their energies agreed within 0.13 meV per atom in nine of ten, but about one magnetic run in fifty ended in another state."}, "notes": ["A learned potential took the relaxation's first steps, and DFT finished it. No distortion of lower symmetry was looked for, except any that an order of spins or orbitals brings, so the crystal may be unstable against one.", "The hull is built from a list of measured and predicted phases of these elements, in the same method. Most of those were relaxed by a learned potential and then loosely by DFT, which in a few left the potential's cell as it was.", "In our tests the cohesive energies of 22 transition metals missed by 0.4 eV per atom on average, and a compound carries its elements' errors in proportion.", "The states at the Fermi level are averaged over about 0.1 eV.", "The formation energy is relative to fcc Ca, hcp Y (ferromagnetic in r²SCAN, unlike the real metal; the moments lower that metal by about 40 meV per Y atom), fcc Cu and diamond Ge.", "Our list of phases has no other structure of this formula, so none was compared."], "values": {"formation_energy_eV_per_atom": -0.641, "energy_above_hull_meV_per_atom": 0, "cohesive_energy_eV_per_atom": 4.27, "band_gap_eV": 0.0, "states_at_fermi_level_per_eV_per_atom": 0.35, "unenhanced_sommerfeld_coefficient_mJ_per_K2_per_mol_of_atoms": 0.82, "density_g_per_cm3": 5.57, "volume_Å3_per_atom": 19.94, "magnetic_order": "none", "dimensions_of_bonding": 3, "is_polar": false, "nearest_neighbours_Å": {"Cu–Ge": 2.39, "Y–Ge": 3.07, "Ca–Cu": 3.18}, "neighbours": {"Ca": "6 Cu at 3.18 Å and 6 Ge at 3.18 Å", "Y": "6 Ge at 3.07 Å and 6 Cu at 3.08 Å", "Cu": "3 Ge at 2.39 Å, 3 Y at 3.08 Å and 3 Ca at 3.18 Å", "Ge": "3 Cu at 2.39 Å, 3 Y at 3.07 Å and 3 Ca at 3.18 Å"}, "lowest_mixture_of_other_formulas": [{"formula": "CaCuGe", "space_group": "Pnma", "share_of_atoms": 0.5, "formation_energy_eV_per_atom": -0.515, "structure_is_from": "the Materials Project"}, {"formula": "YCuGe", "space_group": "P6_3/mmc", "share_of_atoms": 0.5, "formation_energy_eV_per_atom": -0.766, "structure_is_by_analogy": true}], "energy_above_that_mixture_meV_per_atom": 0}, "structure": {"cell": {"a": 4.133, "c": 8.089}, "sites": [["Ca", "1a", 0, 0, 0], ["Y", "1b", 0, 0, 0.5], ["Cu", "2d", "1/3", "2/3", 0.2596], ["Ge", "2d", "1/3", "2/3", 0.7397]], "relaxed_in": "r²SCAN", "before_relaxation": {"source": "a calculated one from the Alexandria database", "space_group": "P-3m1", "cell": {"a": 4.215, "c": 7.849}, "sites": [["Ca", "1a", 0, 0, 0], ["Y", "1b", 0, 0, 0.5], ["Cu", "2d", "1/3", "2/3", 0.2598], ["Ge", "2d", "1/3", "2/3", 0.7378]]}}, "notes_on_the_results": {"notes": ["The relaxed crystal is itself among the listed phases, one from Alexandria.", "No lower state came from starting with parallel spins."]}, "run_times": {"relaxation_and_ground_state": ["The learned potential PET-MAD, first guess at the structure, which DFT may not use (6 atoms): 13 s on 4 vCPUs (AMD EPYC).", "r²SCAN single point, 5 runs (6 atoms): from 8 s (375 k-points, light settings) to 16 s (882 k-points) on 4 vCPUs (AMD EPYC), summing to 59 s.", "r²SCAN relaxation (6 atoms, 375 k-points, 5 steps): 19 s on 4 vCPUs (AMD EPYC).", "r²SCAN single point with band energies (6 atoms, 450 k-points, bands at 212 k-points): 23 s on 4 vCPUs (AMD EPYC).", "Together these used 7.6 vCPU-minutes."]}}